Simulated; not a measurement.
{"material": "amorphous Al₀.₆B₀.₄O₀.₉₁N₀.₃₉ on Ge", "family": "amorphous insulators on silicon, germanium and other cubic channels", "design": {"channel": "Ge", "host": "Al", "guest": "B", "share": 0.4, "nitrogen": 0.3}, "what": "one periodic stack of amorphous Al₀.₆B₀.₄O₀.₉₁N₀.₃₉ and Ge(001), with two interfaces", "formula": "Al43B29Ge88N32O76", "method": "A stack is periodic, with two abrupt interfaces on Ge(001), and has no native oxide, interlayer, hydrogen or fixed charge. The insulator has just enough extra anions to take the electrons of the faces' cut bonds. The insulator was melted and quenched between the faces by the learned potential PET-MAD, with every mass set to 25 u, under restraints that keep the channel whole, its back bonds free of anions, the anions apart and the film unpolarised. Then r²SCAN relaxed it for up to about eight steps at one k-point, with the channel's inner planes held, and lined up the two sides by the potentials at their atoms. The insulator's edges are medians over 6 cells of the glass alone, which PET-MAD quenched and r²SCAN relaxed. They are from PBE0 with 1/ε∞ of exact exchange, in one snapshot of PET-MAD's zero-point and 300 K vibrations. The channel's edges are HSE06's at r²SCAN's lattice, with the valence edge raised as spin–orbit coupling raises r²SCAN's. The code is our DFT code, but for the channel's lattice and spin–orbit shift and the glass's ε∞, which are VASP's.", "check_against_measurements": {"summary": "This method failed its check, against internal photoemission from one group on 12 channels and photoemission from seven groups on silicon. Between channels, a change in the insulator's conduction edge over the channel's valence edge was 0.68 eV off (root mean square), where 0.5 was allowed and predicting no change gives 0.70. A change of insulator was 0.69 eV off for electrons, against 0.64, and 0.87 for holes, against 0.92. Without silica, both were about twice as far off as predicting no change. Against internal photoemission, the conduction edges of insulators other than silica lay 0.5 eV too low on silicon, on average, and 0.5 eV too high on germanium. Barriers for holes were 0.7 eV too high on average, and Al₂O₃'s and HfO₂'s on silicon 0.9 to 2.3 eV too high. Nine of the alloy channels weren't compared, SiGe among them. The channel's gap, which the barrier for electrons subtracts, is unchecked, as are the density, the permittivity and the bonds.", "properties": {}}, "caveats": ["The potential feels no long-range field, and it sets where the ions near the interface end up, and so the interface's dipole. Melting eight pairs again in r²SCAN moved their mean barriers by up to 0.7 eV, and the standard errors leave that out.", "A stack has a gap if r²SCAN gives it over 0.3 eV at its one k-point. The others are averaged in, and the mean is unsound if they are the majority.", "By our own rule, a cell is partly crystallised if its cations' strongest Bragg peak is over half a perfect crystal's. Glassy ones have 0.15 to 0.4 of it, and some lie between.", "The hybrid's gaps of these glasses can miss those of real films by about 2 eV either way. Silica's is 9.9 eV against a measured 8.9 (Afanas'ev and Stesmans, 2000)."], "against_photoemission": "This very pair wasn't compared. In the check's Al₂O₃ on Ge, the insulator's conduction edge over the channel's valence edge is 0.58 eV above one group's measured value, and the barrier for holes is 0.48 eV above what follows from that group's gap of the insulator. Nitrogen moves the valence edge, and this design may miss by another amount.", "this_stack": {"electron_barrier_ev": null, "hole_barrier_ev": null, "r2scan_gap_at_one_k_point_ev": 0.058}, "mean_of_all_stacks": {"electron_barrier_ev": null, "hole_barrier_ev": null, "percent_with_a_gap": 0.0}, "partly_crystallised": false, "strongest_bragg_peak_of_the_cations": 0.118, "mean_atom_of_the_channel_faces": {"bonds_to_insulator_anions": 1.875, "bonds_to_insulator_cations": 0.125, "bonds_along_the_face": 0.0, "share_with_under_four_bonds": 0.062}, "largest_force_left_ev_angstrom": 0.087, "quench_ps": 13.8, "structure_from_learned_potential": {"lattice_angstrom": [[11.361, 0.0, 0.0], [0.0, 11.361, 0.0], [0.0, 0.0, 33.273]], "sites_fractional": [["Ge", 0.0051, 0.9903, 0.4276], ["Ge", 0.2981, 0.2755, 0.4308], ["Ge", 0.988, 0.4779, 0.4224], ["Ge", 0.239, 0.7762, 0.4234], ["Ge", 0.4769, 0.9518, 0.4279], ["Ge", 0.7522, 0.2569, 0.4368], ["Ge", 0.4962, 0.4841, 0.4269], ["Ge", 0.7949, 0.7738, 0.4286], ["Ge", 0.1402, 0.3657, 0.386], ["Ge", 0.396, 0.1249, 0.3866], ["Ge", 0.1223, 0.8862, 0.3765], ["Ge", 0.3731, 0.629, 0.3887], ["Ge", 0.6314, 0.3669, 0.3844], ["Ge", 0.8719, 0.1286, 0.3897], ["Ge", 0.6334, 0.8669, 0.3854], ["Ge", 0.8769, 0.6244, 0.3828], ["Ge", 0.0016, 0.2462, 0.3439], ["Ge", 0.2586, 0.0109, 0.3415], ["Ge", 0.0005, 0.7498, 0.3399], ["Ge", 0.2527, 0.504, 0.3435], ["Ge", 0.5057, 0.2515, 0.341], ["Ge", 0.7526, 0.0031, 0.3437], ["Ge", 0.5009, 0.7453, 0.343], ["Ge", 0.7474, 0.4993, 0.342], ["Ge", 0.125, 0.125, 0.2988], ["Ge", 0.375, 0.375, 0.2988], ["Ge", 0.125, 0.625, 0.2988], ["Ge", 0.375, 0.875, 0.2988], ["Ge", 0.625, 0.125, 0.2988], ["Ge", 0.875, 0.375, 0.2988], ["Ge", 0.625, 0.625, 0.2988], ["Ge", 0.875, 0.875, 0.2988], ["Ge", 0.0, 0.0, 0.2561], ["Ge", 0.25, 0.25, 0.2561], ["Ge", 0.0, 0.5, 0.2561], ["Ge", 0.25, 0.75, 0.2561], ["Ge", 0.5, 0.0, 0.2561], ["Ge", 0.75, 0.25, 0.2561], ["Ge", 0.5, 0.5, 0.2561], ["Ge", 0.75, 0.75, 0.2561], ["Ge", 0.125, 0.375, 0.2134], ["Ge", 0.375, 0.125, 0.2134], ["Ge", 0.125, 0.875, 0.2134], ["Ge", 0.375, 0.625, 0.2134], ["Ge", 0.625, 0.375, 0.2134], ["Ge", 0.875, 0.125, 0.2134], ["Ge", 0.625, 0.875, 0.2134], ["Ge", 0.875, 0.625, 0.2134], ["Ge", 0.0, 0.25, 0.1707], ["Ge", 0.25, 0.0, 0.1707], ["Ge", 0.0, 0.75, 0.1707], ["Ge", 0.25, 0.5, 0.1707], ["Ge", 0.5, 0.25, 0.1707], ["Ge", 0.75, 0.0, 0.1707], ["Ge", 0.5, 0.75, 0.1707], ["Ge", 0.75, 0.5, 0.1707], ["Ge", 0.125, 0.125, 0.128], ["Ge", 0.375, 0.375, 0.128], ["Ge", 0.125, 0.625, 0.128], ["Ge", 0.375, 0.875, 0.128], ["Ge", 0.625, 0.125, 0.128], ["Ge", 0.875, 0.375, 0.128], ["Ge", 0.625, 0.625, 0.128], ["Ge", 0.875, 0.875, 0.128], ["Ge", 0.0051, 0.9966, 0.0874], ["Ge", 0.2554, 0.2497, 0.0842], ["Ge", 0.0001, 0.5052, 0.0805], ["Ge", 0.2493, 0.7485, 0.0854], ["Ge", 0.5075, 0.9919, 0.0876], ["Ge", 0.7439, 0.2607, 0.0865], ["Ge", 0.5022, 0.4951, 0.0845], ["Ge", 0.758, 0.7437, 0.0844], ["Ge", 0.1474, 0.3902, 0.0409], ["Ge", 0.3823, 0.1099, 0.0462], ["Ge", 0.1225, 0.8732, 0.0421], ["Ge", 0.3813, 0.6269, 0.045], ["Ge", 0.6306, 0.3844, 0.0379], ["Ge", 0.875, 0.128, 0.0532], ["Ge", 0.6333, 0.8699, 0.0452], ["Ge", 0.8682, 0.636, 0.0311], ["Ge", 0.003, 0.2543, 0.0143], ["Ge", 0.2968, 0.9478, 0.0041], ["Ge", 0.9692, 0.8158, 0.9906], ["Ge", 0.2445, 0.548, 0.9959], ["Ge", 0.5332, 0.2088, 0.0064], ["Ge", 0.7563, 0.0078, 0.0078], ["Ge", 0.504, 0.7522, 0.0023], ["Ge", 0.7044, 0.5439, 0.9828], ["N", 0.203, 0.4267, 0.8809], ["B", 0.6711, 0.9784, 0.8437], ["B", 0.443, 0.5919, 0.8476], ["O", 0.9109, 0.0568, 0.7134], ["Al", 0.5133, 0.8972, 0.6119], ["N", 0.3804, 0.3968, 0.4545], ["O", 0.8918, 0.4738, 0.6909], ["O", 0.8535, 0.19, 0.8502], ["O", 0.2374, 0.1842, 0.471], ["B", 0.3411, 0.3074, 0.5941], ["B", 0.3024, 0.1413, 0.7662], ["O", 0.4441, 0.2684, 0.9686], ["B", 0.7442, 0.2503, 0.7512], ["Al", 0.7196, 0.821, 0.7991], ["B", 0.0351, 0.8567, 0.6419], ["B", 0.3962, 0.173, 0.6963], ["Al", 0.8195, 0.321, 0.8233], ["O", 0.6575, 0.2409, 0.6573], ["Al", 0.4795, 0.9656, 0.8881], ["O", 0.3861, 0.912, 0.848], ["Al", 0.6659, 0.1001, 0.6388], ["O", 0.3233, 0.4802, 0.9569], ["B", 0.1114, 0.1585, 0.4794], ["Al", 0.7528, 0.463, 0.7131], ["O", 0.4319, 0.6533, 0.6785], ["Al", 0.6819, 0.9884, 0.5615], ["Al", 0.9118, 0.0417, 0.8496], ["B", 0.1258, 0.1329, 0.8187], ["N", 0.5708, 0.8654, 0.5598], ["B", 0.4521, 0.5709, 0.541], ["Al", 0.446, 0.9534, 0.8012], ["Al", 0.2557, 0.9899, 0.6717], ["N", 0.7533, 0.4648, 0.9376], ["N", 0.5102, 0.1999, 0.7114], ["N", 0.9289, 0.8557, 0.4478], ["B", 0.758, 0.3526, 0.5362], ["B", 0.7095, 0.8786, 0.6657], ["O", 0.8799, 0.3691, 0.4414], ["Al", 0.8818, 0.7131, 0.8665], ["Al", 0.4926, 0.9645, 0.5211], ["B", 0.4058, 0.3835, 0.4993], ["O", 0.0439, 0.505, 0.643], ["Al", 0.9399, 0.0771, 0.9481], ["O", 0.7896, 0.9479, 0.8386], ["O", 0.8337, 0.2882, 0.7735], ["Al", 0.915, 0.5942, 0.6527], ["Al", 0.5364, 0.231, 0.5496], ["Al", 0.537, 0.1813, 0.7658], ["B", 0.3449, 0.8153, 0.7396], ["O", 0.7586, 0.6775, 0.5489], ["O", 0.9645, 0.3759, 0.8353], ["O", 0.2055, 0.772, 0.8913], ["O", 0.5874, 0.0883, 0.5363], ["O", 0.2348, 0.0254, 0.9574], ["N", 0.4273, 0.2281, 0.595], ["N", 0.1384, 0.22, 0.8518], ["B", 0.6697, 0.5873, 0.6406], ["Al", 0.4947, 0.5339, 0.6994], ["O", 0.7667, 0.5428, 0.7604], ["Al", 0.4663, 0.6858, 0.7769], ["N", 0.878, 0.9446, 0.9736], ["Al", 0.64, 0.5413, 0.7934], ["B", 0.827, 0.8007, 0.7228], ["O", 0.4447, 0.8418, 0.7636], ["Al", 0.0031, 0.3701, 0.6686], ["O", 0.4519, 0.3521, 0.8869], ["O", 0.1435, 0.3189, 0.6947], ["B", 0.1822, 0.2038, 0.7021], ["N", 0.8644, 0.2882, 0.5345], ["Al", 0.8551, 0.3444, 0.9486], ["Al", 0.1349, 0.634, 0.6484], ["O", 0.8221, 0.9201, 0.5464], ["O", 0.1369, 0.1025, 0.6877], ["O", 0.3205, 0.6962, 0.7507], ["O", 0.064, 0.5459, 0.9451], ["N", 0.129, 0.733, 0.4618], ["O", 0.2382, 0.5081, 0.7389], ["B", 0.0939, 0.7826, 0.9071], ["Al", 0.8899, 0.6325, 0.7749], ["Al", 0.9871, 0.2319, 0.8762], ["Al", 0.9824, 0.0872, 0.6685], ["N", 0.1726, 0.6822, 0.6994], ["B", 0.1112, 0.6404, 0.9622], ["O", 0.4994, 0.5061, 0.8261], ["Al", 0.5572, 0.3685, 0.8455], ["O", 0.996, 0.5516, 0.7984], ["B", 0.4366, 0.131, 0.6245], ["Al", 0.4798, 0.2326, 0.92], ["N", 0.1496, 0.8695, 0.6585], ["Al", 0.2838, 0.3826, 0.7146], ["B", 0.6955, 0.1694, 0.9454], ["O", 0.8183, 0.1862, 0.9436], ["O", 0.9749, 0.3405, 0.9137], ["B", 0.2403, 0.6226, 0.7283], ["O", 0.3451, 0.9958, 0.5203], ["O", 0.7542, 0.7212, 0.4775], ["O", 0.2561, 0.6037, 0.6209], ["O", 0.5275, 0.5587, 0.7521], ["O", 0.9082, 0.7227, 0.7336], ["O", 0.0176, 0.5031, 0.4767], ["Al", 0.3966, 0.6776, 0.6283], ["N", 0.6485, 0.1096, 0.9807], ["N", 0.328, 0.9015, 0.4417], ["Al", 0.2587, 0.0067, 0.4788], ["O", 0.9935, 0.8048, 0.8844], ["O", 0.1473, 0.5775, 0.5455], ["Al", 0.2703, 0.5325, 0.5705], ["O", 0.6458, 0.5323, 0.6786], ["O", 0.8974, 0.3597, 0.9978], ["N", 0.6847, 0.3219, 0.7234], ["O", 0.6073, 0.9364, 0.8106], ["N", 0.3995, 0.8528, 0.9806], ["B", 0.1849, 0.3228, 0.8631], ["O", 0.0359, 0.0543, 0.8195], ["O", 0.6195, 0.0189, 0.8762], ["Al", 0.6209, 0.7096, 0.5701], ["O", 0.5552, 0.9537, 0.4727], ["O", 0.7747, 0.4577, 0.5117], ["O", 0.6979, 0.1306, 0.7575], ["N", 0.3564, 0.1186, 0.6596], ["O", 0.9795, 0.1071, 0.5544], ["B", 0.197, 0.8044, 0.6917], ["O", 0.6039, 0.547, 0.4569], ["Al", 0.9333, 0.3726, 0.4938], ["N", 0.0777, 0.7593, 0.9517], ["O", 0.7235, 0.6734, 0.8874], ["O", 0.5626, 0.2666, 0.8081], ["O", 0.5828, 0.629, 0.616], ["O", 0.0415, 0.1613, 0.974], ["O", 0.3872, 0.8304, 0.626], ["N", 0.529, 0.0515, 0.6186], ["B", 0.956, 0.2012, 0.5312], ["O", 0.4932, 0.8171, 0.9023], ["N", 0.4331, 0.6037, 0.8901], ["O", 0.7622, 0.0663, 0.5992], ["N", 0.9684, 0.9585, 0.631], ["Al", 0.7741, 0.0256, 0.7275], ["O", 0.6542, 0.328, 0.5539], ["O", 0.3924, 0.6833, 0.8262], ["O", 0.4478, 0.2774, 0.51], ["N", 0.0983, 0.0331, 0.4698], ["O", 0.7695, 0.8778, 0.751], ["O", 0.6172, 0.7018, 0.7991], ["B", 0.3152, 0.0602, 0.9338], ["O", 0.7863, 0.8022, 0.6847], ["N", 0.3838, 0.4791, 0.5264], ["B", 0.6114, 0.2559, 0.6944], ["Al", 0.3547, 0.7656, 0.8744], ["O", 0.7827, 0.5958, 0.6296], ["N", 0.2812, 0.8797, 0.7131], ["N", 0.9326, 0.557, 0.8706], ["O", 0.411, 0.4104, 0.6902], ["N", 0.2944, 0.2071, 0.726], ["O", 0.9557, 0.2339, 0.6548], ["Al", 0.8323, 0.7826, 0.5219], ["O", 0.5626, 0.6114, 0.5317], ["O", 0.2613, 0.3832, 0.5924], ["Al", 0.7696, 0.5181, 0.8858], ["O", 0.3999, 0.6334, 0.5724], ["Al", 0.573, 0.6862, 0.9127], ["O", 0.8422, 0.7319, 0.8146], ["Al", 0.9044, 0.0107, 0.5844], ["Al", 0.0496, 0.4738, 0.9005], ["B", 0.0156, 0.7838, 0.4698], ["O", 0.9768, 0.7383, 0.5076], ["Al", 0.0913, 0.6225, 0.5022], ["O", 0.632, 0.2229, 0.9169], ["Al", 0.6874, 0.5839, 0.5005], ["N", 0.4034, 0.0905, 0.9104], ["O", 0.0017, 0.7274, 0.6399], ["B", 0.9664, 0.4974, 0.8327], ["N", 0.7099, 0.4367, 0.8406], ["O", 0.6493, 0.8441, 0.6343], ["Al", 0.351, 0.4678, 0.9066], ["N", 0.5967, 0.6602, 0.967], ["N", 0.0337, 0.2377, 0.4969], ["N", 0.4087, 0.0906, 0.7796], ["O", 0.6987, 0.9943, 0.6809], ["O", 0.1968, 0.1387, 0.7859], ["O", 0.9765, 0.0774, 0.8971]]}, "structure_after_r2scan": {"lattice_angstrom": [[11.361, 0.0, 0.0], [0.0, 11.361, 0.0], [0.0, 0.0, 33.273]], "sites_fractional": [["Ge", 0.9943, 0.9895, 0.4265], ["Ge", 0.2866, 0.276, 0.4292], ["Ge", 0.9771, 0.4768, 0.4221], ["Ge", 0.2294, 0.7781, 0.4245], ["Ge", 0.4669, 0.9537, 0.4277], ["Ge", 0.7445, 0.2556, 0.4373], ["Ge", 0.488, 0.4836, 0.4261], ["Ge", 0.782, 0.7745, 0.4278], ["Ge", 0.1311, 0.3679, 0.3857], ["Ge", 0.3884, 0.126, 0.3867], ["Ge", 0.1163, 0.8864, 0.3752], ["Ge", 0.3652, 0.6308, 0.3877], ["Ge", 0.6283, 0.3648, 0.3834], ["Ge", 0.8652, 0.1291, 0.3877], ["Ge", 0.6246, 0.8701, 0.3851], ["Ge", 0.869, 0.6249, 0.3833], ["Ge", 0.9981, 0.2448, 0.3434], ["Ge", 0.2564, 0.0093, 0.3412], ["Ge", 0.9965, 0.7466, 0.34], ["Ge", 0.2492, 0.5018, 0.3431], ["Ge", 0.5017, 0.2495, 0.3409], ["Ge", 0.749, 0.0009, 0.343], ["Ge", 0.4978, 0.7445, 0.3428], ["Ge", 0.7447, 0.4974, 0.3416], ["Ge", 0.125, 0.125, 0.2988], ["Ge", 0.375, 0.375, 0.2988], ["Ge", 0.125, 0.625, 0.2988], ["Ge", 0.375, 0.875, 0.2988], ["Ge", 0.625, 0.125, 0.2988], ["Ge", 0.875, 0.375, 0.2988], ["Ge", 0.625, 0.625, 0.2988], ["Ge", 0.875, 0.875, 0.2988], ["Ge", 0.0, 0.0, 0.2561], ["Ge", 0.25, 0.25, 0.2561], ["Ge", 0.0, 0.5, 0.2561], ["Ge", 0.25, 0.75, 0.2561], ["Ge", 0.5, 0.0, 0.2561], ["Ge", 0.75, 0.25, 0.2561], ["Ge", 0.5, 0.5, 0.2561], ["Ge", 0.75, 0.75, 0.2561], ["Ge", 0.125, 0.375, 0.2134], ["Ge", 0.375, 0.125, 0.2134], ["Ge", 0.125, 0.875, 0.2134], ["Ge", 0.375, 0.625, 0.2134], ["Ge", 0.625, 0.375, 0.2134], ["Ge", 0.875, 0.125, 0.2134], ["Ge", 0.625, 0.875, 0.2134], ["Ge", 0.875, 0.625, 0.2134], ["Ge", 0.0, 0.25, 0.1707], ["Ge", 0.25, 0.0, 0.1707], ["Ge", 0.0, 0.75, 0.1707], ["Ge", 0.25, 0.5, 0.1707], ["Ge", 0.5, 0.25, 0.1707], ["Ge", 0.75, 0.0, 0.1707], ["Ge", 0.5, 0.75, 0.1707], ["Ge", 0.75, 0.5, 0.1707], ["Ge", 0.125, 0.125, 0.128], ["Ge", 0.375, 0.375, 0.128], ["Ge", 0.125, 0.625, 0.128], ["Ge", 0.375, 0.875, 0.128], ["Ge", 0.625, 0.125, 0.128], ["Ge", 0.875, 0.375, 0.128], ["Ge", 0.625, 0.625, 0.128], ["Ge", 0.875, 0.875, 0.128], ["Ge", 0.0035, 0.9979, 0.0876], ["Ge", 0.2534, 0.2505, 0.0847], ["Ge", 0.9985, 0.5056, 0.0803], ["Ge", 0.2474, 0.749, 0.0854], ["Ge", 0.5055, 0.9926, 0.0878], ["Ge", 0.7434, 0.2617, 0.0863], ["Ge", 0.5017, 0.4958, 0.0846], ["Ge", 0.7569, 0.7432, 0.0844], ["Ge", 0.1441, 0.3881, 0.0407], ["Ge", 0.3793, 0.1111, 0.0465], ["Ge", 0.1189, 0.873, 0.042], ["Ge", 0.3754, 0.6232, 0.0447], ["Ge", 0.6278, 0.3836, 0.0373], ["Ge", 0.8741, 0.1289, 0.0523], ["Ge", 0.6304, 0.8697, 0.0454], ["Ge", 0.8655, 0.6364, 0.0299], ["Ge", 0.0001, 0.2552, 0.0126], ["Ge", 0.294, 0.9479, 0.0058], ["Ge", 0.9654, 0.8184, 0.99], ["Ge", 0.235, 0.5453, 0.9955], ["Ge", 0.528, 0.2097, 0.0065], ["Ge", 0.7526, 0.0085, 0.0077], ["Ge", 0.4992, 0.7508, 0.0024], ["Ge", 0.6978, 0.5436, 0.9821], ["N", 0.1915, 0.4227, 0.8787], ["B", 0.6556, 0.9761, 0.8422], ["B", 0.4277, 0.5881, 0.8462], ["O", 0.8941, 0.0577, 0.7124], ["Al", 0.4971, 0.8968, 0.6108], ["N", 0.3736, 0.3951, 0.4524], ["O", 0.8713, 0.4756, 0.6895], ["O", 0.8316, 0.1862, 0.8491], ["O", 0.2237, 0.1858, 0.469], ["B", 0.3259, 0.309, 0.593], ["B", 0.2843, 0.1411, 0.7646], ["O", 0.4371, 0.2655, 0.9685], ["B", 0.7252, 0.2495, 0.7485], ["Al", 0.7042, 0.8193, 0.7977], ["B", 0.017, 0.8606, 0.6409], ["B", 0.3764, 0.178, 0.695], ["Al", 0.7958, 0.3151, 0.8216], ["O", 0.6333, 0.2422, 0.6542], ["Al", 0.4659, 0.9618, 0.8876], ["O", 0.3727, 0.9104, 0.8471], ["Al", 0.6491, 0.1012, 0.6371], ["O", 0.3115, 0.4784, 0.9559], ["B", 0.0969, 0.1616, 0.4775], ["Al", 0.7321, 0.4633, 0.7112], ["O", 0.4134, 0.6576, 0.6775], ["Al", 0.6683, 0.9867, 0.5595], ["Al", 0.8937, 0.0402, 0.8488], ["B", 0.1072, 0.1302, 0.816], ["N", 0.5553, 0.8656, 0.5583], ["B", 0.4332, 0.571, 0.539], ["Al", 0.4294, 0.9555, 0.8002], ["Al", 0.234, 0.9956, 0.6714], ["N", 0.7451, 0.4634, 0.9371], ["N", 0.4898, 0.2038, 0.71], ["N", 0.9179, 0.8549, 0.4453], ["B", 0.7457, 0.354, 0.5352], ["B", 0.6957, 0.8809, 0.6634], ["O", 0.8689, 0.3699, 0.4405], ["Al", 0.8677, 0.7085, 0.8645], ["Al", 0.4762, 0.9653, 0.5208], ["B", 0.3914, 0.384, 0.498], ["O", 0.0241, 0.5092, 0.6423], ["Al", 0.9334, 0.0794, 0.9466], ["O", 0.7738, 0.9433, 0.8371], ["O", 0.8132, 0.2861, 0.7717], ["Al", 0.8959, 0.6001, 0.6527], ["Al", 0.5215, 0.2325, 0.5483], ["Al", 0.5196, 0.1821, 0.764], ["B", 0.3256, 0.8194, 0.7388], ["O", 0.7404, 0.6761, 0.5477], ["O", 0.9435, 0.3677, 0.8339], ["O", 0.1926, 0.7687, 0.8891], ["O", 0.5708, 0.0884, 0.5363], ["O", 0.2286, 0.0222, 0.9595], ["N", 0.413, 0.2298, 0.5935], ["N", 0.1238, 0.2179, 0.8487], ["B", 0.6495, 0.5904, 0.6401], ["Al", 0.4726, 0.5363, 0.6982], ["O", 0.7443, 0.5397, 0.7589], ["Al", 0.4471, 0.6881, 0.7756], ["N", 0.8729, 0.9464, 0.973], ["Al", 0.6193, 0.5414, 0.7919], ["B", 0.8092, 0.7983, 0.7209], ["O", 0.4264, 0.8445, 0.7625], ["Al", 0.9824, 0.3736, 0.6675], ["O", 0.4404, 0.3477, 0.8864], ["O", 0.1219, 0.3229, 0.6944], ["B", 0.1615, 0.2078, 0.7017], ["N", 0.8528, 0.291, 0.535], ["Al", 0.849, 0.3447, 0.948], ["Al", 0.1168, 0.6367, 0.6476], ["O", 0.8075, 0.9201, 0.5448], ["O", 0.1179, 0.1066, 0.6866], ["O", 0.3002, 0.7008, 0.75], ["O", 0.0623, 0.5505, 0.9412], ["N", 0.1169, 0.7351, 0.4619], ["O", 0.218, 0.5129, 0.7384], ["B", 0.0817, 0.7797, 0.9053], ["Al", 0.8698, 0.6265, 0.773], ["Al", 0.9698, 0.2348, 0.8721], ["Al", 0.9634, 0.0902, 0.6675], ["N", 0.1533, 0.6868, 0.6983], ["B", 0.1048, 0.6423, 0.9608], ["O", 0.4815, 0.5015, 0.8243], ["Al", 0.542, 0.3664, 0.8443], ["O", 0.974, 0.5409, 0.7955], ["B", 0.4181, 0.134, 0.6231], ["Al", 0.4706, 0.2291, 0.9198], ["N", 0.1324, 0.8746, 0.6569], ["Al", 0.2618, 0.3875, 0.7137], ["B", 0.6878, 0.1688, 0.9459], ["O", 0.8103, 0.1875, 0.9446], ["O", 0.9642, 0.3394, 0.9116], ["B", 0.2202, 0.6276, 0.7277], ["O", 0.3297, 0.9992, 0.5194], ["O", 0.7398, 0.723, 0.4767], ["O", 0.2388, 0.605, 0.6202], ["O", 0.5059, 0.5607, 0.7507], ["O", 0.8862, 0.7154, 0.7312], ["O", 0.0051, 0.5048, 0.4757], ["Al", 0.3801, 0.6779, 0.627], ["N", 0.6423, 0.1081, 0.9811], ["N", 0.3161, 0.9055, 0.4407], ["Al", 0.246, 0.0114, 0.4775], ["O", 0.9794, 0.7985, 0.8834], ["O", 0.1271, 0.5768, 0.5455], ["Al", 0.2516, 0.5344, 0.5702], ["O", 0.6243, 0.5338, 0.6775], ["O", 0.8969, 0.363, 0.9963], ["N", 0.6675, 0.3207, 0.7203], ["O", 0.5917, 0.9371, 0.8088], ["N", 0.3948, 0.8534, 0.9811], ["B", 0.1733, 0.319, 0.8604], ["O", 0.0147, 0.0549, 0.8175], ["O", 0.6053, 0.0151, 0.8751], ["Al", 0.6021, 0.7088, 0.5688], ["O", 0.542, 0.9508, 0.4728], ["O", 0.7648, 0.459, 0.51], ["O", 0.678, 0.1295, 0.7546], ["N", 0.3377, 0.1231, 0.658], ["O", 0.9651, 0.107, 0.5523], ["B", 0.1785, 0.8091, 0.6904], ["O", 0.5953, 0.5465, 0.4559], ["Al", 0.9182, 0.3767, 0.4941], ["N", 0.0706, 0.7617, 0.9505], ["O", 0.7106, 0.6699, 0.8863], ["O", 0.5505, 0.2661, 0.8063], ["O", 0.562, 0.6298, 0.6148], ["O", 0.0367, 0.1633, 0.9718], ["O", 0.371, 0.8292, 0.6228], ["N", 0.5084, 0.0514, 0.6188], ["B", 0.9422, 0.2026, 0.5296], ["O", 0.4787, 0.8131, 0.9016], ["N", 0.4208, 0.5993, 0.8887], ["O", 0.7442, 0.0672, 0.5972], ["N", 0.949, 0.9615, 0.63], ["Al", 0.7572, 0.0242, 0.726], ["O", 0.639, 0.3302, 0.5508], ["O", 0.3765, 0.6803, 0.8252], ["O", 0.4315, 0.2781, 0.509], ["N", 0.0856, 0.0357, 0.4681], ["O", 0.7531, 0.8756, 0.7491], ["O", 0.5989, 0.7021, 0.7977], ["B", 0.3056, 0.0584, 0.9348], ["O", 0.7731, 0.8053, 0.6823], ["N", 0.3644, 0.4806, 0.5236], ["B", 0.5914, 0.2569, 0.6919], ["Al", 0.3417, 0.7631, 0.8729], ["O", 0.7626, 0.6034, 0.6297], ["N", 0.2627, 0.8847, 0.7121], ["N", 0.9187, 0.552, 0.8684], ["O", 0.3874, 0.4144, 0.6882], ["N", 0.2749, 0.2111, 0.7247], ["O", 0.9377, 0.2367, 0.6531], ["Al", 0.8162, 0.7817, 0.5214], ["O", 0.5452, 0.6103, 0.5302], ["O", 0.2462, 0.3848, 0.5912], ["Al", 0.7563, 0.5146, 0.8848], ["O", 0.3809, 0.6331, 0.5703], ["Al", 0.56, 0.6826, 0.9116], ["O", 0.8256, 0.7269, 0.8128], ["Al", 0.8886, 0.0138, 0.5832], ["Al", 0.0396, 0.4722, 0.8984], ["B", 0.0019, 0.7846, 0.4687], ["O", 0.9604, 0.7388, 0.5061], ["Al", 0.076, 0.6246, 0.5019], ["O", 0.623, 0.2191, 0.9172], ["Al", 0.6745, 0.585, 0.5006], ["N", 0.3916, 0.088, 0.9103], ["O", 0.9845, 0.7311, 0.639], ["B", 0.9473, 0.4898, 0.8307], ["N", 0.6933, 0.4351, 0.8401], ["O", 0.6338, 0.8458, 0.6322], ["Al", 0.3377, 0.4635, 0.9055], ["N", 0.587, 0.6581, 0.9662], ["N", 0.0187, 0.2401, 0.4949], ["N", 0.3913, 0.093, 0.7784], ["O", 0.6839, 0.9964, 0.6786], ["O", 0.1776, 0.1303, 0.783], ["O", 0.9621, 0.0792, 0.8951]]}, "definitions": "The barrier for holes is the channel's valence edge less the insulator's, and that for electrons is the insulator's conduction edge less the channel's. By our own rule, the glass's valence edge passes over one filled level for every 20 anions, which in oxides usually puts it 0.2 to 0.7 eV under the highest, and with nitrogen can put it further. Its conduction edge passes over up to as many empty levels that are spread over fewer than ten atoms.", "notes_on_the_results": {"why_null": "Most of this design's stacks have no gap, so charge can cross their interfaces and pin the line-up. The mean barriers are left null, as are those of each stack with no gap."}, "run_times": ["r²SCAN and HSE06 on the channel's crystal in our DFT code (8 atoms): 44 s on 16 vCPUs (Intel Xeon).", "melt, quench and vibrations of the glass with PET-MAD, 6 runs (138 atoms): 2,844 to 3,070 s each on 4 vCPUs (AMD EPYC).", "r²SCAN relaxation of the glass in our DFT code, 6 runs (138 atoms): 166 to 634 s each on 16 vCPUs (AMD EPYC, Intel Xeon).", "levels of the glass in our DFT code, once with HSE06 and twice with dielectric-dependent PBE0, 6 runs (138 atoms): 172 to 246 s each on 16 vCPUs (AMD EPYC, Intel Xeon).", "melt and quench of the insulator on the channel with PET-MAD, 10 runs (268 atoms): 653 to 1,098 s each on 16 vCPUs (Intel Xeon).", "r²SCAN relaxation of the stack in our DFT code, 10 runs (268 atoms): 313 to 1,030 s each on 16 vCPUs (AMD EPYC, Intel Xeon)."]}